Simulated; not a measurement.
{"material": "amorphous Sc₀.₆Ta₀.₄O₁.₉ on GaN", "family": "amorphous insulators on GaN and silicon carbide", "design": {"channel": "GaN", "host": "Sc", "guest": "Ta", "share": 0.4, "nitrogen": 0}, "what": "one cell of amorphous Sc₀.₆Ta₀.₄O₁.₉", "formula": "Sc22Ta14O68", "method": "Quenched from the melt with the learned potential PET-MAD, which also gave the vibrations, and relaxed with its cell in r²SCAN (our DFT code). The gap with vibrations is from one snapshot, so its difference from the gap at rest is noisy. A gap is at Γ. It passes over one filled level for every 20 anions, and up to as many empty ones that are spread over fewer than ten atoms. The optical permittivity is from r²SCAN in VASP.", "check_against_measurements": {"summary": "Barriers for holes were compared with 18 photoemission values from three groups, mostly of simple oxides on GaN. A change of insulator within one group's values was 0.63 eV off, against 1.03 eV for predicting no change, but among the metal oxides alone it was hardly better than predicting no change. Barriers for electrons failed the same check (1.6 eV off, no better than no change), and oxynitrides, the interface's own dipole and the other properties are unchecked.", "properties": {"barrier for holes": {"bar": "missed, with an error in a change of 0.63 eV, where 0.5 was allowed and predicting no change gives 1.03", "least_change_taken_as_resolved": "0.65 eV"}}, "failed": {"barrier for electrons": "an error in a change of 1.63 eV, against a bar of 0.50 and 1.60 for predicting no change"}}, "known_limit": "Against 12 measured cases on GaN and SiC, ten of this method's conduction edges were within about 0.8 eV, as often high as low. MgO's was about 3 eV too low, and that of an oxide of Al and Ti 1.5 eV too high. So a change in the barrier for electrons between insulators was no better than predicting none.", "caveats": ["By our own rule, a cell is partly crystallised if its cations' strongest Bragg peak is over half a perfect crystal's. Glassy ones have 0.15 to 0.4 of it, and some lie between.", "The hybrid's gaps of these glasses can miss those of real films by about 2 eV either way. Silica's is 9.9 eV against a measured 8.9 (Afanas'ev and Stesmans, 2000), and MgO's barriers on GaN are 2.3 eV for holes and 0.1 for electrons, against a measured 1.2 and 2.8 (Supardan and colleagues, 2019)."], "quench_ps": 13.8, "partly_crystallised": false, "density_g_cm3": 5.28, "optical_permittivity_zz": 3.901, "gap_ev": {"r2scan": 4.114, "hse06": 5.216, "dielectric_dependent_pbe0": 6.045, "dielectric_dependent_pbe0_with_vibrations": 5.993}, "cations": {"Sc": {"anions_around": 6.091, "median_bond_angstrom": 2.118}, "Ta": {"anions_around": 5.429, "median_bond_angstrom": 1.937}}, "largest_force_left_ev_angstrom": 0.055, "structure_from_learned_potential": {"lattice_angstrom": [[11.349, 0.0, 0.0], [0.0, 11.349, 0.0], [0.0, 0.0, 11.349]], "sites_fractional": [["O", 0.9296, 0.0543, 0.5229], ["Sc", 0.9918, 0.709, 0.6316], ["Sc", 0.3109, 0.3775, 0.4525], ["Sc", 0.6922, 0.9449, 0.8189], ["O", 0.7327, 0.6391, 0.0973], ["O", 0.9501, 0.6654, 0.0018], ["O", 0.4608, 0.0729, 0.0295], ["Sc", 0.7958, 0.3271, 0.1839], ["Sc", 0.1582, 0.718, 0.3721], ["Ta", 0.7768, 0.1637, 0.9679], ["O", 0.7789, 0.7989, 0.853], ["O", 0.4328, 0.4727, 0.3321], ["Sc", 0.1586, 0.8325, 0.8049], ["Ta", 0.052, 0.4142, 0.2854], ["O", 0.1373, 0.4063, 0.4233], ["O", 0.0628, 0.0549, 0.2413], ["O", 0.4417, 0.0416, 0.298], ["O", 0.7868, 0.0103, 0.6854], ["Sc", 0.4071, 0.6102, 0.186], ["O", 0.6413, 0.1289, 0.8747], ["Ta", 0.4142, 0.867, 0.6498], ["Sc", 0.6253, 0.2349, 0.579], ["O", 0.3007, 0.2905, 0.6071], ["O", 0.258, 0.6533, 0.0674], ["O", 0.6436, 0.5223, 0.4309], ["Ta", 0.5864, 0.3967, 0.3435], ["O", 0.0643, 0.1272, 0.685], ["Ta", 0.8946, 0.815, 0.9713], ["O", 0.1001, 0.6678, 0.7669], ["Sc", 0.8471, 0.1768, 0.4136], ["O", 0.233, 0.0852, 0.4985], ["O", 0.6269, 0.406, 0.6585], ["Ta", 0.6954, 0.5492, 0.6947], ["O", 0.6463, 0.4408, 0.1888], ["O", 0.0864, 0.7843, 0.1914], ["O", 0.9065, 0.2105, 0.0854], ["O", 0.6647, 0.8399, 0.4259], ["Sc", 0.0956, 0.9837, 0.5622], ["O", 0.1005, 0.1235, 0.9804], ["O", 0.3292, 0.1249, 0.8129], ["O", 0.2493, 0.9011, 0.975], ["O", 0.7201, 0.2869, 0.3468], ["Ta", 0.5466, 0.0769, 0.1681], ["O", 0.0283, 0.8831, 0.9165], ["O", 0.373, 0.5182, 0.5636], ["O", 0.6049, 0.9238, 0.1912], ["Sc", 0.2722, 0.0796, 0.9737], ["O", 0.074, 0.5808, 0.2819], ["O", 0.251, 0.1328, 0.1483], ["Sc", 0.4812, 0.2063, 0.8788], ["O", 0.837, 0.5823, 0.6171], ["O", 0.6038, 0.6551, 0.6132], ["Ta", 0.2442, 0.807, 0.1132], ["O", 0.5504, 0.6923, 0.2901], ["O", 0.5417, 0.8829, 0.7509], ["O", 0.7398, 0.3561, 0.0049], ["O", 0.4106, 0.7928, 0.1417], ["O", 0.3283, 0.4501, 0.135], ["O", 0.8702, 0.208, 0.8343], ["Sc", 0.446, 0.8507, 0.3073], ["O", 0.1316, 0.3317, 0.1583], ["O", 0.3235, 0.7458, 0.7269], ["O", 0.8608, 0.839, 0.1386], ["O", 0.9534, 0.2723, 0.3078], ["O", 0.3025, 0.4807, 0.7905], ["Sc", 0.7486, 0.6808, 0.4708], ["Ta", 0.331, 0.1255, 0.6413], ["Sc", 0.9363, 0.6449, 0.1753], ["Ta", 0.0642, 0.1746, 0.1271], ["O", 0.0444, 0.8685, 0.6782], ["O", 0.2632, 0.9553, 0.6823], ["Sc", 0.7, 0.7744, 0.2237], ["Ta", 0.3376, 0.2906, 0.1687], ["O", 0.4901, 0.2157, 0.694], ["Sc", 0.2369, 0.601, 0.6765], ["O", 0.5101, 0.305, 0.4678], ["Sc", 0.4302, 0.3962, 0.6929], ["O", 0.4319, 0.7985, 0.5001], ["O", 0.2899, 0.2535, 0.3267], ["O", 0.9037, 0.4663, 0.2025], ["Sc", 0.9759, 0.9048, 0.2764], ["O", 0.449, 0.0267, 0.5822], ["O", 0.3261, 0.6755, 0.3374], ["Sc", 0.3643, 0.456, 0.9509], ["O", 0.8355, 0.701, 0.3202], ["O", 0.4959, 0.2557, 0.2037], ["O", 0.6918, 0.1562, 0.1273], ["O", 0.6956, 0.5579, 0.8598], ["O", 0.8096, 0.0033, 0.9616], ["O", 0.5035, 0.5546, 0.0284], ["Ta", 0.7718, 0.9471, 0.4952], ["O", 0.2674, 0.8941, 0.2732], ["O", 0.1281, 0.6519, 0.5348], ["O", 0.3405, 0.2722, 0.9946], ["Sc", 0.2617, 0.0657, 0.3232], ["Ta", 0.9037, 0.1404, 0.6834], ["Sc", 0.4696, 0.6229, 0.4506], ["O", 0.8311, 0.992, 0.3435], ["O", 0.8295, 0.2527, 0.5845], ["O", 0.6861, 0.0932, 0.4918], ["O", 0.8482, 0.8059, 0.5543], ["O", 0.4964, 0.3793, 0.8642], ["O", 0.0701, 0.8699, 0.4216], ["Ta", 0.6627, 0.5122, 0.0224]]}, "structure_after_r2scan": {"lattice_angstrom": [[11.208, -0.019, -0.256], [-0.019, 11.405, -0.189], [-0.256, -0.189, 11.352]], "sites_fractional": [["O", 0.935, 0.0608, 0.5264], ["Sc", 0.9837, 0.7147, 0.6242], ["Sc", 0.3227, 0.3739, 0.4548], ["Sc", 0.7002, 0.9409, 0.8062], ["O", 0.7266, 0.6199, 0.083], ["O", 0.9463, 0.6531, 0.9935], ["O", 0.4649, 0.072, 0.0312], ["Sc", 0.79, 0.3238, 0.1795], ["Sc", 0.154, 0.7183, 0.3714], ["Ta", 0.7801, 0.1528, 0.9659], ["O", 0.7857, 0.7893, 0.829], ["O", 0.4371, 0.4749, 0.3396], ["Sc", 0.1584, 0.8329, 0.8051], ["Ta", 0.0528, 0.4134, 0.2828], ["O", 0.1525, 0.4163, 0.4162], ["O", 0.0606, 0.0497, 0.2327], ["O", 0.4511, 0.0424, 0.301], ["O", 0.7915, 0.0143, 0.679], ["Sc", 0.4054, 0.6051, 0.1962], ["O", 0.6406, 0.1187, 0.87], ["Ta", 0.4095, 0.8689, 0.6539], ["Sc", 0.6284, 0.2437, 0.5892], ["O", 0.3059, 0.2931, 0.6088], ["O", 0.258, 0.6497, 0.0693], ["O", 0.6651, 0.5168, 0.4342], ["Ta", 0.594, 0.3979, 0.3437], ["O", 0.0804, 0.1351, 0.6896], ["Ta", 0.8957, 0.8018, 0.9609], ["O", 0.0959, 0.6717, 0.7631], ["Sc", 0.8501, 0.1851, 0.4205], ["O", 0.2354, 0.0836, 0.4979], ["O", 0.6255, 0.4199, 0.6619], ["Ta", 0.6947, 0.5671, 0.6915], ["O", 0.6391, 0.4357, 0.1847], ["O", 0.0877, 0.7843, 0.1891], ["O", 0.9098, 0.2112, 0.0855], ["O", 0.6381, 0.8693, 0.4367], ["Sc", 0.0984, 0.9823, 0.5611], ["O", 0.102, 0.1114, 0.9718], ["O", 0.3365, 0.1277, 0.8168], ["O", 0.2582, 0.8969, 0.9828], ["O", 0.7224, 0.2849, 0.3401], ["Ta", 0.5535, 0.0746, 0.172], ["O", 0.034, 0.8707, 0.924], ["O", 0.3731, 0.5191, 0.5721], ["O", 0.6081, 0.9208, 0.1878], ["Sc", 0.2787, 0.0739, 0.9721], ["O", 0.0606, 0.5826, 0.2834], ["O", 0.2545, 0.1282, 0.1457], ["Sc", 0.4881, 0.2114, 0.8879], ["O", 0.8407, 0.5889, 0.629], ["O", 0.5978, 0.6656, 0.6011], ["Ta", 0.2478, 0.8041, 0.119], ["O", 0.5644, 0.693, 0.3131], ["O", 0.5405, 0.8785, 0.758], ["O", 0.7251, 0.3404, 0.9975], ["O", 0.4175, 0.7835, 0.1585], ["O", 0.3213, 0.4473, 0.1428], ["O", 0.8751, 0.199, 0.8402], ["Sc", 0.4629, 0.8583, 0.3223], ["O", 0.1316, 0.3226, 0.1608], ["O", 0.3195, 0.7485, 0.726], ["O", 0.8517, 0.8288, 0.1237], ["O", 0.954, 0.2835, 0.3202], ["O", 0.3031, 0.4848, 0.7952], ["Sc", 0.7196, 0.6964, 0.4463], ["Ta", 0.3318, 0.1299, 0.6463], ["Sc", 0.9238, 0.6347, 0.1661], ["Ta", 0.069, 0.1639, 0.1186], ["O", 0.0407, 0.8747, 0.6784], ["O", 0.262, 0.959, 0.6839], ["Sc", 0.6876, 0.7592, 0.1896], ["Ta", 0.3376, 0.2882, 0.1709], ["O", 0.4943, 0.228, 0.705], ["Sc", 0.23, 0.601, 0.676], ["O", 0.5183, 0.309, 0.4685], ["Sc", 0.4331, 0.4047, 0.7046], ["O", 0.4178, 0.8028, 0.5014], ["O", 0.2962, 0.2484, 0.328], ["O", 0.9039, 0.4577, 0.1857], ["Sc", 0.9674, 0.9024, 0.2693], ["O", 0.4522, 0.0303, 0.5958], ["O", 0.3202, 0.6672, 0.3402], ["Sc", 0.3519, 0.4604, 0.9617], ["O", 0.8189, 0.7096, 0.3038], ["O", 0.4979, 0.2523, 0.2063], ["O", 0.6978, 0.149, 0.1247], ["O", 0.6788, 0.5614, 0.8567], ["O", 0.8137, 0.9927, 0.9548], ["O", 0.4913, 0.5593, 0.0374], ["Ta", 0.7697, 0.9579, 0.4934], ["O", 0.2746, 0.8931, 0.279], ["O", 0.1242, 0.658, 0.5334], ["O", 0.3404, 0.272, 0.997], ["Sc", 0.2681, 0.0649, 0.3239], ["Ta", 0.9172, 0.1446, 0.6861], ["Sc", 0.4564, 0.6241, 0.4608], ["O", 0.8299, 0.9963, 0.344], ["O", 0.8418, 0.2606, 0.5948], ["O", 0.6915, 0.1103, 0.4908], ["O", 0.8393, 0.8086, 0.5364], ["O", 0.5046, 0.3898, 0.888], ["O", 0.0647, 0.8716, 0.4172], ["Ta", 0.6421, 0.493, 0.0047]]}, "run_times": ["r²SCAN and HSE06 on the channel's crystal in our DFT code (4 atoms): 11 s on 16 vCPUs (Intel Xeon).", "melt, quench and vibrations of the glass with PET-MAD, 6 runs (104 atoms): 848 to 2,731 s each on 4 vCPUs (AMD EPYC, Intel Xeon).", "r²SCAN relaxation of the glass in our DFT code, 6 runs (104 atoms): 116 to 658 s each on 16 vCPUs (AMD EPYC, Intel Xeon).", "levels of the glass in our DFT code, once with HSE06 and twice with dielectric-dependent PBE0, 6 runs (104 atoms): 251 to 586 s each on 16 vCPUs (AMD EPYC, Intel Xeon).", "melt and quench of the insulator on the channel with PET-MAD, 10 runs (287 atoms): 589 to 1,990 s each on 16 vCPUs (AMD EPYC, Intel Xeon).", "r²SCAN relaxation of the stack in our DFT code, 10 runs (377 atoms): 336 to 905 s each on 16 vCPUs (AMD EPYC, Intel Xeon)."]}